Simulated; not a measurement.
{"series": "Ions by the loss of Br from MBr(CO), in the gas", "what_changes": "the central atom, M", "about": "These values are gathered from the members' own records, and the series may have further members that aren't given here. A pair of members is compared in the methods that have both. The methods disagree on it if two put it in opposite orders, each by more than any stated margin, and it's otherwise too close to tell if one is within that margin. Signs are counted likewise. A percentage is null where the mean size is within the margin. Agreement between methods doesn't show that they're right.", "quantities": [{"quantity": "the threshold at 0 K of dissociative attachment, with the electron on what is lost, in eV", "methods_and_checks": ["A threshold is the least energy that an electron has to bring for the parts at rest, with no barrier or resonance calculated, and a negative one means that the step gives out energy. Single points in PySCF, in a triple-zeta basis with diffuse functions (quadruple zeta for CCSD(T)), on ωB97X-D3(BJ) structures, with a shared spin–orbit shift and, unless the value is vertical, zero-point energy. A member may never have been made. Each ion has the lowest form that any start reached. Other isomers weren't searched for, and may lie lower. Thresholds of attachment aren't checked against measurements."], "members": [{"member": "e⁻ + MoBr(CO) → Mo(CO) + Br⁻", "ωB97M-V": 1.0, "PBE0-D3(BJ)": 0.91, "r²SCAN-D4": 0.89, "B2GP-PLYP-D3(BJ)": 1.09, "CCSD(T)": 0.97}, {"member": "e⁻ + MnBr(CO) → Mn(CO) + Br⁻", "note": "Mn(CO) has its CO only loosely held, 4.1 Å from Mn at the nearest, with no true bond. In the reference determinant of CCSD(T), MnBr(CO) is a mixture of spins (⟨S²⟩ is 6.61, against 6.00 for a pure quintet), which makes CCSD(T) and B2GP-PLYP-D3(BJ) less sure.", "ωB97M-V": 0.04, "PBE0-D3(BJ)": 0.65, "r²SCAN-D4": 1.15, "B2GP-PLYP-D3(BJ)": -0.1, "CCSD(T)": -0.01}, {"member": "e⁻ + FeBr(CO) → Fe(CO) + Br⁻", "note": "The methods disagree on the spin of Fe(CO): in CCSD(T) the triplet, at the anion's structure, is 0.06 eV below the relaxed quintet that is given, in electronic energy. The methods disagree on the spin of Fe(CO): the triplet is lower in ωB97M-V, by up to 0.18 eV. The relaxed Fe(CO) is taken as the quintet in every method.", "ωB97M-V": 1.13, "PBE0-D3(BJ)": 1.02, "r²SCAN-D4": 0.98, "B2GP-PLYP-D3(BJ)": 1.14, "CCSD(T)": 1.11}, {"member": "e⁻ + CoBr(CO) → Co(CO) + Br⁻", "note": "In ωB97M-V, Co(CO) is a mixture of spins (⟨S²⟩ is 0.99, against 0.75 for a pure doublet), and no energy is corrected for that.", "ωB97M-V": 0.86, "PBE0-D3(BJ)": 0.94, "r²SCAN-D4": 0.81, "B2GP-PLYP-D3(BJ)": 1.12, "CCSD(T)": 0.81}, {"member": "e⁻ + RhBr(CO) → Rh(CO) + Br⁻", "ωB97M-V": -0.54, "PBE0-D3(BJ)": -0.37, "r²SCAN-D4": -0.31, "B2GP-PLYP-D3(BJ)": -0.58, "CCSD(T)": -0.5}, {"member": "e⁻ + IrBr(CO) → Ir(CO) + Br⁻", "ωB97M-V": -0.34, "PBE0-D3(BJ)": -0.28, "r²SCAN-D4": -0.33, "B2GP-PLYP-D3(BJ)": -0.47, "CCSD(T)": -0.5}, {"member": "e⁻ + PtBr(CO) → Pt(CO) + Br⁻", "note": "The spin–orbit shift, which is only rough for a transition metal's ions, is 0.35 eV for this value.", "ωB97M-V": -0.49, "PBE0-D3(BJ)": -0.53, "r²SCAN-D4": -0.64, "B2GP-PLYP-D3(BJ)": -0.73, "CCSD(T)": -0.78}], "agreement": {"margin": 0.05, "all methods": {"on_each_member's_sign": {"agree": 6, "disagree": 1}, "on_each_pair's_order": {"agree": 13, "disagree": 3, "too_close_to_tell": 5}}, "PBE0-D3(BJ) against ωB97M-V": {"on_each_member's_sign": {"agree": 6, "disagree": 0, "too_close_to_tell": 1}, "on_each_pair's_order": {"agree": 19, "disagree": 0, "too_close_to_tell": 2}, "mean_difference": 0.0971, "mean_absolute_difference_as_percent_of_the_mean_size": 26.4, "mean_absolute_difference_in_changes_between_members_as_percent_of_their_mean_size": 30.5}, "r²SCAN-D4 against ωB97M-V": {"on_each_member's_sign": {"agree": 6, "disagree": 0, "too_close_to_tell": 1}, "on_each_pair's_order": {"agree": 16, "disagree": 3, "too_close_to_tell": 2}, "mean_difference": 0.127, "mean_absolute_difference_as_percent_of_the_mean_size": 41.1, "mean_absolute_difference_in_changes_between_members_as_percent_of_their_mean_size": 50.7}, "B2GP-PLYP-D3(BJ) against ωB97M-V": {"on_each_member's_sign": {"agree": 6, "disagree": 0, "too_close_to_tell": 1}, "on_each_pair's_order": {"agree": 17, "disagree": 0, "too_close_to_tell": 4}, "mean_difference": -0.0271, "mean_absolute_difference_as_percent_of_the_mean_size": 20.7, "mean_absolute_difference_in_changes_between_members_as_percent_of_their_mean_size": 22.9}, "CCSD(T) against ωB97M-V": {"on_each_member's_sign": {"agree": 6, "disagree": 0, "too_close_to_tell": 1}, "on_each_pair's_order": {"agree": 19, "disagree": 0, "too_close_to_tell": 2}, "mean_difference": -0.08, "mean_absolute_difference_as_percent_of_the_mean_size": 14.5, "mean_absolute_difference_in_changes_between_members_as_percent_of_their_mean_size": 14.0}}}, {"quantity": "the threshold at 0 K of dissociative ionisation, in eV", "methods_and_checks": ["A threshold is the least energy that an electron has to bring for the parts at rest, with no barrier or resonance calculated, and a negative one means that the step gives out energy. Single points in PySCF, in a triple-zeta basis with diffuse functions (quadruple zeta for CCSD(T)), on ωB97X-D3(BJ) structures, with a shared spin–orbit shift and, unless the value is vertical, zero-point energy. A member may never have been made. Each ion has the lowest form that any start reached. Other isomers weren't searched for, and may lie lower. The check that follows covers only the members that are marked as within it. On 16 measured thresholds of dissociative ionisation (of halomethanes, three hydrides and three carbonyls), ωB97M-V is off by a mean of 0.25 eV (2.1%), which passes the limit of 3% that was set beforehand, as do its trends."], "members": [{"member": "e⁻ + MoBr(CO) → Mo(CO)⁺ + Br + 2 e⁻", "ωB97M-V": 10.36, "PBE0-D3(BJ)": 10.64, "r²SCAN-D4": 10.86, "B2GP-PLYP-D3(BJ)": 10.54, "CCSD(T)": 10.52}, {"member": "e⁻ + MnBr(CO) → Mn(CO)⁺ + Br + 2 e⁻", "note": "In the reference determinant of CCSD(T), MnBr(CO) is a mixture of spins (⟨S²⟩ is 6.61, against 6.00 for a pure quintet), which makes CCSD(T) and B2GP-PLYP-D3(BJ) less sure.", "ωB97M-V": 10.39, "PBE0-D3(BJ)": 10.52, "r²SCAN-D4": 10.89, "B2GP-PLYP-D3(BJ)": 9.97, "CCSD(T)": 10.18}, {"member": "e⁻ + FeBr(CO) → Fe(CO)⁺ + Br + 2 e⁻", "note": "ωB97M-V is 0.41 eV from CCSD(T) for this value, so the main value is unsure.", "ωB97M-V": 10.66, "PBE0-D3(BJ)": 10.99, "r²SCAN-D4": 11.37, "B2GP-PLYP-D3(BJ)": 10.98, "CCSD(T)": 11.06}, {"member": "e⁻ + CoBr(CO) → Co(CO)⁺ + Br + 2 e⁻", "ωB97M-V": 10.71, "PBE0-D3(BJ)": 10.99, "r²SCAN-D4": 11.41, "B2GP-PLYP-D3(BJ)": 11.0, "CCSD(T)": 11.02}, {"member": "e⁻ + RhBr(CO) → Rh(CO)⁺ + Br + 2 e⁻", "ωB97M-V": 10.37, "PBE0-D3(BJ)": 10.69, "r²SCAN-D4": 10.97, "B2GP-PLYP-D3(BJ)": 10.63, "CCSD(T)": 10.62}, {"member": "e⁻ + IrBr(CO) → Ir(CO)⁺ + Br + 2 e⁻", "ωB97M-V": 11.3, "PBE0-D3(BJ)": 11.55, "r²SCAN-D4": 11.73, "B2GP-PLYP-D3(BJ)": 11.52, "CCSD(T)": 11.44}, {"member": "e⁻ + PtBr(CO) → Pt(CO)⁺ + Br + 2 e⁻", "ωB97M-V": 11.62, "PBE0-D3(BJ)": 11.9, "r²SCAN-D4": 12.14, "B2GP-PLYP-D3(BJ)": 11.86, "CCSD(T)": 11.78}], "agreement": {"margin": 0.05, "all methods": {"on_each_member's_sign": {"agree": 7, "disagree": 0}, "on_each_pair's_order": {"agree": 17, "disagree": 0, "too_close_to_tell": 4}}, "PBE0-D3(BJ) against ωB97M-V": {"on_each_member's_sign": {"agree": 7, "disagree": 0}, "on_each_pair's_order": {"agree": 17, "disagree": 0, "too_close_to_tell": 4}, "mean_difference": 0.267, "mean_absolute_difference_as_percent_of_the_mean_size": 2.5, "mean_absolute_difference_in_changes_between_members_as_percent_of_their_mean_size": 12.4}, "r²SCAN-D4 against ωB97M-V": {"on_each_member's_sign": {"agree": 7, "disagree": 0}, "on_each_pair's_order": {"agree": 17, "disagree": 0, "too_close_to_tell": 4}, "mean_difference": 0.566, "mean_absolute_difference_as_percent_of_the_mean_size": 5.3, "mean_absolute_difference_in_changes_between_members_as_percent_of_their_mean_size": 22.5}, "B2GP-PLYP-D3(BJ) against ωB97M-V": {"on_each_member's_sign": {"agree": 7, "disagree": 0}, "on_each_pair's_order": {"agree": 17, "disagree": 0, "too_close_to_tell": 4}, "mean_difference": 0.156, "mean_absolute_difference_as_percent_of_the_mean_size": 2.6, "mean_absolute_difference_in_changes_between_members_as_percent_of_their_mean_size": 41.6}, "CCSD(T) against ωB97M-V": {"on_each_member's_sign": {"agree": 7, "disagree": 0}, "on_each_pair's_order": {"agree": 17, "disagree": 0, "too_close_to_tell": 4}, "mean_difference": 0.173, "mean_absolute_difference_as_percent_of_the_mean_size": 2.2, "mean_absolute_difference_in_changes_between_members_as_percent_of_their_mean_size": 37.9}}}, {"quantity": "the threshold at 0 K of dissociative attachment, with the electron on what remains, in eV", "methods_and_checks": ["A threshold is the least energy that an electron has to bring for the parts at rest, with no barrier or resonance calculated, and a negative one means that the step gives out energy. Single points in PySCF, in a triple-zeta basis with diffuse functions (quadruple zeta for CCSD(T)), on ωB97X-D3(BJ) structures, with a shared spin–orbit shift and, unless the value is vertical, zero-point energy. A member may never have been made. Each ion has the lowest form that any start reached. Other isomers weren't searched for, and may lie lower. Thresholds of attachment aren't checked against measurements."], "members": [{"member": "e⁻ + MoBr(CO) → Mo(CO)⁻ + Br", "note": "The methods disagree on the spin of Mo(CO)⁻: the doublet is lower in B2GP-PLYP-D3(BJ), by up to 0.11 eV. The relaxed Mo(CO)⁻ is taken as the quartet in every method. In ωB97M-V, Mo(CO)⁻ is a mixture of spins (⟨S²⟩ is 4.20, against 3.75 for a pure quartet), and no energy is corrected for that.", "ωB97M-V": 3.36, "PBE0-D3(BJ)": 3.43, "r²SCAN-D4": 3.46, "B2GP-PLYP-D3(BJ)": 3.55, "CCSD(T)": 3.2}, {"member": "e⁻ + MnBr(CO) → Mn(CO)⁻ (rearranged) + Br", "note": "Mn(CO)⁻ has 1 new Mn–C contact at a bonding distance (2.06 Å). So this value isn't comparable with an intact ion's. In the reference determinant of CCSD(T), MnBr(CO) is a mixture of spins (⟨S²⟩ is 6.61, against 6.00 for a pure quintet), which makes CCSD(T) and B2GP-PLYP-D3(BJ) less sure. In ωB97M-V, Mn(CO)⁻ is a mixture of spins (⟨S²⟩ is 6.78, against 6.00 for a pure quintet), and no energy is corrected for that.", "ωB97M-V": 3.11, "PBE0-D3(BJ)": 3.35, "r²SCAN-D4": 3.5, "B2GP-PLYP-D3(BJ)": 3.13, "CCSD(T)": 3.11}, {"member": "e⁻ + FeBr(CO) → Fe(CO)⁻ + Br", "note": "In ωB97M-V, Fe(CO)⁻ is a mixture of spins (⟨S²⟩ is 4.17, against 3.75 for a pure quartet), and no energy is corrected for that.", "ωB97M-V": 3.39, "PBE0-D3(BJ)": 3.45, "r²SCAN-D4": 3.42, "B2GP-PLYP-D3(BJ)": 3.65, "CCSD(T)": 3.17}, {"member": "e⁻ + CoBr(CO) → Co(CO)⁻ + Br", "note": "ωB97M-V is 0.37 eV from CCSD(T) for this value, so the main value is unsure. In ωB97M-V, Co(CO)⁻ is a mixture of spins (⟨S²⟩ is 2.25, against 2.00 for a pure triplet), and no energy is corrected for that.", "ωB97M-V": 3.48, "PBE0-D3(BJ)": 3.39, "r²SCAN-D4": 3.13, "B2GP-PLYP-D3(BJ)": 3.55, "CCSD(T)": 3.11}, {"member": "e⁻ + RhBr(CO) → Rh(CO)⁻ + Br", "note": "ωB97M-V is 0.54 eV from CCSD(T) for this value, so the main value is unsure.", "ωB97M-V": 1.84, "PBE0-D3(BJ)": 1.72, "r²SCAN-D4": 1.61, "B2GP-PLYP-D3(BJ)": 1.07, "CCSD(T)": 1.3}, {"member": "e⁻ + IrBr(CO) → Ir(CO)⁻ + Br", "note": "ωB97M-V is 0.68 eV from CCSD(T) for this value, so the main value is unsure.", "ωB97M-V": 2.0, "PBE0-D3(BJ)": 1.8, "r²SCAN-D4": 1.72, "B2GP-PLYP-D3(BJ)": 1.28, "CCSD(T)": 1.32}, {"member": "e⁻ + PtBr(CO) → Pt(CO)⁻ + Br", "note": "ωB97M-V is 0.47 eV from CCSD(T) for this value, so the main value is unsure.", "ωB97M-V": 1.76, "PBE0-D3(BJ)": 1.59, "r²SCAN-D4": 1.41, "B2GP-PLYP-D3(BJ)": 1.31, "CCSD(T)": 1.29}], "agreement": {"margin": 0.05, "all methods": {"on_each_member's_sign": {"agree": 7, "disagree": 0}, "on_each_pair's_order": {"agree": 12, "disagree": 5, "too_close_to_tell": 4}}, "PBE0-D3(BJ) against ωB97M-V": {"on_each_member's_sign": {"agree": 7, "disagree": 0}, "on_each_pair's_order": {"agree": 17, "disagree": 1, "too_close_to_tell": 3}, "mean_difference": -0.03, "mean_absolute_difference_as_percent_of_the_mean_size": 5.0, "mean_absolute_difference_in_changes_between_members_as_percent_of_their_mean_size": 20.6}, "r²SCAN-D4 against ωB97M-V": {"on_each_member's_sign": {"agree": 7, "disagree": 0}, "on_each_pair's_order": {"agree": 15, "disagree": 4, "too_close_to_tell": 2}, "mean_difference": -0.0986, "mean_absolute_difference_as_percent_of_the_mean_size": 9.1, "mean_absolute_difference_in_changes_between_members_as_percent_of_their_mean_size": 35.7}, "B2GP-PLYP-D3(BJ) against ωB97M-V": {"on_each_member's_sign": {"agree": 7, "disagree": 0}, "on_each_pair's_order": {"agree": 16, "disagree": 2, "too_close_to_tell": 3}, "mean_difference": -0.2, "mean_absolute_difference_as_percent_of_the_mean_size": 13.1, "mean_absolute_difference_in_changes_between_members_as_percent_of_their_mean_size": 56.4}, "CCSD(T) against ωB97M-V": {"on_each_member's_sign": {"agree": 7, "disagree": 0}, "on_each_pair's_order": {"agree": 14, "disagree": 2, "too_close_to_tell": 5}, "mean_difference": -0.349, "mean_absolute_difference_as_percent_of_the_mean_size": 12.9, "mean_absolute_difference_in_changes_between_members_as_percent_of_their_mean_size": 31.7}}}]}